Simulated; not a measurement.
{"material": "amorphous Si₇₇H₂₃ at 2.113 g/cm³", "nominal_atomic_percent": {"H": 23.0, "Si": 77.0}, "how_its_cells_were_made": "Learned potentials (NEPs) cooled 6 melts of about 122 atoms (starting temperature 2000 to 2300 K) at 4.8 to 300 K/ps, at the stated density. Of several coolings of each, the amorphous one of lowest energy was annealed by the learned potential PET-MAD. The amorphous ones were 5 from NEP89 and 1 from the NEP fitted to PBEsol. VASP, in r²SCAN+rVV10 without spin, then relaxed each glass's atoms at 0 K. Springs hindered gas molecules from forming while it was hot. The density is an input. So fast a quench leaves far more dangling bonds than a real film has, and the composition may really crystallise or unmix.", "cell": "Number 2 of 6. One cell's values scatter about the glass's.", "atoms_in_the_cell": {"H": 28, "Si": 94}, "structure": {"method": "A learned potential's quench, last relaxed in r²SCAN+rVV10 by our DFT code.", "cubic_cell_side_angstrom": 12.799, "positions_angstrom": {"H": [[5.11, 11.58, 3.24], [6.91, 1.13, 8.63], [6.79, 2.92, 3.23], [11.65, 11.94, 4.32], [8.88, 0.78, 7.5], [9.96, 1.01, 4.65], [3.62, 2.13, 2.87], [6.36, 8.96, 1.84], [8.54, 1.45, 0.89], [12.51, 4.38, 0.77], [6.28, 1.39, 11.44], [5.65, 11.86, 11.88], [6.58, 0.66, 3.35], [1.22, 2.46, 3.09], [6.5, 11.21, 0.97], [8.58, 1.55, 11.0], [7.13, 10.35, 3.29], [9.58, 6.05, 10.05], [8.36, 10.31, 1.25], [7.73, 12.69, 12.54], [9.08, 3.22, 4.19], [1.27, 0.42, 0.7], [9.38, 2.49, 6.38], [3.47, 0.25, 0.52], [10.48, 11.78, 2.5], [10.15, 1.67, 8.96], [0.05, 7.76, 12.19], [6.39, 4.37, 4.81]], "Si": [[4.39, 12.32, 8.99], [10.56, 5.97, 0.59], [0.42, 6.37, 8.4], [3.5, 3.44, 2.16], [5.03, 6.85, 3.16], [12.27, 12.62, 10.47], [8.54, 9.21, 10.08], [5.1, 2.27, 11.62], [8.51, 5.11, 10.55], [2.17, 8.0, 8.24], [10.4, 9.58, 3.4], [8.43, 6.27, 5.03], [12.43, 4.78, 4.21], [3.52, 5.13, 3.83], [3.19, 11.5, 5.83], [12.27, 11.87, 5.67], [8.67, 12.1, 7.59], [9.93, 8.84, 6.9], [12.64, 2.92, 0.4], [6.07, 9.82, 0.66], [3.75, 9.57, 0.55], [1.73, 0.43, 10.51], [5.09, 2.03, 6.05], [0.53, 7.96, 5.31], [5.05, 5.8, 7.08], [8.86, 1.98, 4.97], [7.26, 6.47, 12.06], [10.59, 5.45, 5.57], [5.81, 11.42, 10.47], [6.39, 2.42, 8.07], [3.61, 4.87, 8.67], [4.88, 8.72, 4.6], [5.12, 5.79, 12.52], [4.1, 7.89, 6.71], [5.22, 9.18, 10.11], [11.65, 7.09, 11.6], [5.73, 9.08, 7.87], [10.82, 10.05, 12.42], [7.4, 6.06, 7.23], [1.58, 5.72, 5.18], [3.17, 8.08, 10.31], [0.44, 1.3, 5.85], [0.31, 10.08, 0.0], [5.09, 11.19, 7.15], [7.02, 11.7, 5.98], [8.14, 4.12, 8.36], [7.05, 9.77, 4.66], [1.19, 10.11, 8.27], [8.57, 7.04, 1.18], [3.13, 1.22, 12.23], [7.23, 3.81, 2.13], [12.75, 2.52, 3.88], [12.32, 6.0, 2.24], [4.58, 2.94, 9.41], [11.92, 10.6, 9.22], [1.63, 6.57, 1.16], [5.35, 3.7, 0.71], [2.54, 11.22, 9.78], [4.0, 10.77, 3.83], [9.14, 2.78, 1.23], [6.9, 8.67, 11.58], [10.31, 3.8, 7.16], [6.74, 0.9, 4.82], [7.32, 6.02, 2.95], [11.71, 3.34, 11.09], [1.79, 5.24, 11.98], [9.8, 4.05, 12.19], [3.92, 7.24, 1.15], [11.58, 1.75, 9.4], [8.72, 0.14, 11.46], [8.05, 11.49, 9.76], [10.78, 8.92, 10.43], [2.1, 3.14, 0.32], [12.75, 5.38, 10.52], [10.79, 12.36, 12.26], [0.94, 8.75, 1.78], [2.82, 0.99, 6.4], [1.18, 10.26, 5.96], [12.14, 8.1, 3.29], [3.01, 1.35, 8.73], [1.49, 4.62, 7.36], [12.53, 2.83, 7.53], [11.4, 12.65, 1.69], [8.98, 8.52, 4.84], [5.0, 4.24, 5.37], [11.63, 7.2, 6.84], [2.41, 10.49, 2.24], [10.71, 11.03, 7.26], [2.27, 9.74, 11.56], [3.62, 5.89, 10.76], [11.27, 2.09, 2.1], [9.41, 9.25, 1.33], [0.81, 11.94, 1.33], [7.95, 8.23, 8.06]]}}, "density": {"method": "It's an input.", "g_per_cm3": 2.11}, "pressure": {"method": "The static pressure at that density, in r²SCAN+rVV10 by our DFT code.", "known_error": "It was within 1.5 GPa of VASP's in 19 films. It depends on the quench, and isn't a prediction of a deposited film's stress.", "gpa": 1.7}, "thermal_conductivity": {"method": "Calculated by the harmonic theory of Allen and Feldman, in r²SCAN+rVV10 without spin, by our plane-wave PAW DFT code. That relaxed the cell's atoms again at its volume, to 0.003 eV/Å, and found its force constants by perturbation theory, at 500 eV and the k-point (¼, ¼, ¼). They were interpolated to 4×4×4 wavevectors. The long-ranged forces of the Born charges are left out in this cell, where the filled and empty levels at that k-point, which may be a defect's, lie within 0.5 eV, and the levels there are smeared by 0.05 eV. A mode's diffusivity sums its couplings to the others by the heat flux, and we gave that sum's delta function a Gaussian's standard deviation of 1.1 meV, which is four spacings of the lower half of the modes. The modes have Bose–Einstein statistics, and the structure is frozen at every temperature. Anharmonicity, the long free paths of sound waves, any electrons' heat and a film's interfaces are left out.", "known_error": "It failed its check, and can read far too low. For 17 films of silicon nitride, silicon and carbon at room temperature, it gave a median 0.7 of the measured value, and 0.4 to 1.0 for eight in ten. It told them apart no better than one constant does. Hydrogenated silicon came out at a third of the measured value, and a bulk diamond-like carbon at under a tenth. Three carbon films read 0.8 to 1.5 at room temperature, and 0.4 to 0.9 at 100 K.", "cautions": ["Some of these results are doubtful; see the notes after them."], "at_300_k_w_per_m_k": 0.597, "along_x_y_and_z_at_300_k_w_per_m_k": [0.713, 0.503, 0.575], "by_temperature_w_per_m_k": {"100 K": 0.37, "150 K": 0.475, "200 K": 0.536, "250 K": 0.573, "300 K": 0.597, "400 K": 0.623, "500 K": 0.637, "600 K": 0.645}, "notes_on_the_results": {"cautions": ["In this cell, halving or doubling the Gaussian changes the value at 100 K by 14%."]}}, "run_times": ["r²SCAN+rVV10 relaxation, perturbation theory and Allen–Feldman sums in our DFT code (122 atoms): 1,676 s on 16 vCPUs (AMD EPYC)."]}